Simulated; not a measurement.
{"formula": "Rb2SnBr6", "space_group": "Fm-3m", "property": "effective masses", "method": {"name": "r²SCAN+rVV10 without spin–orbit coupling or phonons, as the bare bands' conductivity masses, averaged over each edge's carriers at 300 K", "program": "The DFT code and BoltzTraP2 26.3.1", "known_error": "In our tests against HSE06 with spin–orbit coupling, r²SCAN's mean masses were 8% off for the electrons of 12 semiconductors and 13% off for the holes of nine, which were mostly too light."}, "notes": ["The distance to the next band is the least at one k-point, among the states within 0.1 eV of the edge.", "Spin–orbit coupling on its heavy atoms can change the masses markedly.", "Spin–orbit coupling splits a degenerate valence top, and in our tests on nine cubic crystals made the holes' density-of-states mass 1.8 times lighter.", "The remaining notes are on the crystal's structure and ground state.", "The gap of a halide in r²SCAN+rVV10 is typically 25 to 35% too narrow, by our tests."], "values": {"electron_mass_mₑ": 0.35, "electron_density_of_states_mass_mₑ": 0.34, "effective_density_of_conduction_states_at_300_K_per_cm3": 4.9e+18, "conduction_bottom_at": "Γ", "distance_to_the_next_conduction_band_eV": 3.7, "hole_mass_mₑ": 1.5, "hole_density_of_states_mass_mₑ": 5.9, "effective_density_of_valence_states_at_300_K_per_cm3": 3.6e+20, "valence_top_at": "Γ", "distance_to_the_next_valence_band_eV": 0.0}, "structure": {"cell": {"a": 10.588}, "sites": [["Rb", "8c", 0.25, 0.25, 0.25], ["Sn", "4a", 0, 0, 0], ["Br", "24e", 0.2468, 0, 0]], "relaxed_in": "r²SCAN+rVV10", "starting_structure": "a calculated one from the Materials Project"}, "ground_state": {"method": "r²SCAN+rVV10", "program": "dft", "energy_above_hull_meV_per_atom": 0, "magnetic_order": "none"}, "notes_on_the_results": {"notes": ["Three bands meet at the valence top."]}, "run_times": {"this_property": ["r²SCAN+rVV10 single point with band energies, 3 runs (9 atoms, 3×3×3 k-mesh): from 5 s (bands at 10 k-points) to 7 s (bands at 1 k-point) on 4 vCPUs (AMD EPYC), summing to 18 s.", "r²SCAN+rVV10 single point with band energies, 4 runs (9 atoms, 3×3×3 k-mesh): from 5 s (bands at 84 k-points) to 11 s (bands at 320 k-points) on 16 vCPUs (AMD EPYC), summing to 35 s.", "BoltzTraP2, band interpolation and Boltzmann transport (9 atoms, 6 bands, 229 irreducible k-points): 8 s on 4 vCPUs (Intel Xeon).", "Together these used 11 vCPU-minutes."]}}